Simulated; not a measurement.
{"formula": "LiH2Cl", "space_group": "Amm2", "property": "relaxed structure and formation energy", "method": {"name": "r²SCAN+rVV10", "program": "dft", "known_error": "On layered crystals in our tests, it missed measured formation enthalpies by 0.08 eV per atom and volumes by 1.9% on average. Its competing phases and elements may have used any of our builds. Put on one zero, their energies agreed within 0.13 meV per atom in nine of ten, but about one magnetic run in fifty ended in another state."}, "notes": ["The hull is built from a list of measured and predicted phases of these elements, in the same method. Most of those were relaxed by a learned potential and then loosely by DFT, which in a few left the potential's cell as it was.", "The formation energy leaves out zero-point energy, which matters with so much hydrogen.", "The formation energy is relative to bcc Li, H₂ molecules and Cl₂ molecules.", "Our list of phases has no other structure of this formula, so none was compared.", "The gap in r²SCAN+rVV10 is typically 20 to 30% too narrow, by our tests."], "structure": {"cell": {"a": 4.955, "b": 4.033, "c": 6.729}, "sites": [["Li", "2a", 0, 0, 0], ["H", "4e", 0.5, 0.0927, 0.0257], ["Cl", "2a", 0, 0, 0.6605]], "relaxed_in": "r²SCAN+rVV10", "before_relaxation": {"source": "a calculated one from the Alexandria database", "space_group": "Pm", "cell": {"a": 3.964, "b": 5.178, "c": 3.985, "beta": 119.54}, "sites": [["Li", "1a", 0, 0, 0], ["H", "1b", 0.0646, 0.5, 0.0812], ["H", "1b", 0.9335, 0.5, 0.8655], ["Cl", "1a", 0.6672, 0, 0.3371]]}}, "values": {"formation_energy_eV_per_atom": -0.991, "energy_above_hull_meV_per_atom": 74, "cohesive_energy_eV_per_atom": 2.89, "band_gap_eV": 6.88, "gap_is_direct": false, "least_direct_gap_eV": 6.95, "density_g_per_cm3": 1.1, "volume_Å3_per_atom": 16.81, "magnetic_order": "none", "dimensions_of_bonding": 2, "is_polar": true, "nearest_neighbours_Å": {"H–H": 0.75, "Li–Cl": 2.28}, "neighbours": {"Li": "3 Cl (1 at 2.28 and 2 at 2.29 Å) [LiCl₃ trigonal plane]", "H": "1 H at 0.75 Å", "Cl": "3 Li (1 at 2.28 and 2 at 2.29 Å)"}, "shortest_distances_of_other_pairs_Å": {"Li–Li": 3.92}, "lowest_mixture_of_other_formulas": [{"formula": "H2", "space_group": "I4/mmm", "share_of_atoms": 0.5, "formation_energy_eV_per_atom": -0.004, "structure_is_from": "the Materials Project"}, {"formula": "LiCl", "space_group": "Fm-3m", "share_of_atoms": 0.5, "formation_energy_eV_per_atom": -2.126, "structure_is_from": "the Materials Project"}], "energy_above_that_mixture_meV_per_atom": 74}, "notes_on_the_results": {"notes": ["DFT reaches this structure both by itself and after a learned potential has taken the relaxation's first steps. No distortion of lower symmetry was looked for, except any that an order of spins or orbitals brings, so the crystal may be unstable against one.", "The crystal's relaxation began in space group Pm with 4 atoms in the primitive cell, and ended within 0.03 Å of the higher symmetry of space group Amm2.", "Through its 3 Cl, Li shares corners with 6 Li (Li–Cl–Li 118 to 124°).", "The strongest bonds, judged by their lengths, form layers and separate H₂ groups, and the shortest contact between those is Li–H at 2.51 Å.", "No moments survive from a start with parallel spins.", "The band gap is indirect, from a point near k = (0, 0.31, 1) to the zone-boundary point k = (0, 0.5, 0.5). The least direct gap lies at the zone-boundary point k = (0, 0.5, 0.5). Here k is in the reciprocal axes of the conventional cell."]}, "run_times": {"relaxation_and_ground_state": ["The learned potential PET-MAD, first guess at the structure, which DFT may not use (4 atoms): 13 s on 4 vCPUs (Intel Xeon).", "r²SCAN+rVV10 single point, 2 runs (4 atoms, 144 k-points, spin-polarised): 11 to 15 s each on 4 vCPUs (Intel Xeon).", "r²SCAN+rVV10 relaxation, 4 runs (4 atoms): from 7 s (90 k-points, 4 steps) to 17 s (144 k-points, 9 steps) on 4 vCPUs (Intel Xeon), summing to 45 s.", "r²SCAN+rVV10 relaxation (4 atoms, 576 k-points, 2 steps): 7 s on 16 vCPUs (Intel Xeon).", "r²SCAN+rVV10 single point with band energies, 3 runs (4 atoms, 144 k-points): from 6 s (bands at 50 k-points) to 9 s (bands at 44 k-points) on 4 vCPUs (Intel Xeon), summing to 24 s.", "Together these used 9.1 vCPU-minutes."]}}